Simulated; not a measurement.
{"formula": "Hf3Pd12Au", "space_group": "P4/mmm", "property": "optical response and colour of a metal", "method": {"name": "r²SCAN", "program": "dft", "known_error": "In our tests on 21 metals, its reflectance near 633 nm missed the measured one by 4 percentage points in the median, but by 19 to 28 in copper, TiN and AuAl₂, and in an earlier test by 38 in VN."}, "notes": ["The spectrum is that of independent particles, without local fields or spin–orbit coupling. The free electrons' damping isn't calculated, but taken as 0.1 eV. The transitions between bands are smeared by 0.1 eV, and their lifetimes, which would smooth peaks and dips, are left out.", "A reflectance is a flat surface's at normal incidence, and the colour is that of its mirror reflection in daylight. They and ε are means over polarisations. The film is free-standing and has that mean ε, and the sunlight is AM1.5G. The sphere is far smaller than the wavelength, and a value for a range is a mean over photon energy.", "The lowest plasmon is taken as the first energy at which ε₁ rises through zero with an ε₂ under 2, or under 5 if that zero is sharp. The strongest peak of energy loss can lie far higher. Over 8 eV ε₁ often grazes zero, so the plasmon can be many eV wide, and another zero could have counted. Its energy hasn't been tested against measurement."], "values": {"unscreened_plasma_energy_of_free_electrons_eV": 3.69, "least_unscreened_plasma_energy_over_polarisations_eV": 2.55, "polarisation_of_plasmon_and_onset": "across c", "lowest_plasmon_eV": 9.39, "interband_onset_eV": null, "reflectance_percent": {"450 nm": 62, "550 nm": 61, "633 nm": 55, "650 nm": 53}, "permittivity_at_633_nm": {"ε1": 24, "ε2": 28}, "interband_ε2": {"0.5 eV": 27, "0.75 eV": 22, "1 eV": 21, "1.25 eV": 15, "1.5 eV": 16, "2 eV": 30, "3 eV": 18, "5 eV": 7.5}, "colour_CIELAB": {"L*": 82, "a*": -4, "b*": -1, "C*": 4}, "sunlight_absorbed_by_an_opaque_piece_percent": 45, "daylight_through_a_10_nm_film_percent": 10, "width_of_hyperbolic_range_eV": 0.0, "absorption_of_a_small_sphere_in_water_um2_per_um3": {"400 to 700 nm": 8.8, "700 to 1350 nm": 3.9}, "mean_interband_ε2_from_800_to_2500_nm": 19}, "structure": {"cell": {"a": 3.973, "c": 15.973}, "sites": [["Hf", "1a", 0, 0, 0], ["Hf", "2g", 0, 0, 0.2535], ["Pd", "1c", 0.5, 0.5, 0], ["Pd", "1d", 0.5, 0.5, 0.5], ["Pd", "2h", 0.5, 0.5, 0.2473], ["Pd", "4i", 0, 0.5, 0.1237], ["Pd", "4i", 0, 0.5, 0.3707], ["Au", "1b", 0, 0, 0.5]], "relaxed_in": "r²SCAN", "starting_structure": "a guess, made by putting other elements into another crystal's structure, and relaxing or resizing it with learned potentials"}, "ground_state": {"method": "r²SCAN", "program": "dft", "energy_above_hull_meV_per_atom": 0, "magnetic_order": "none"}, "notes_on_the_results": {"notes": ["The free electrons' plasma energy is 3.69 eV (4.1 across c and 2.6 along c). The plasmon is given for light polarised across c, where the crystal conducts best. That polarisation's ε₁ first rises through zero at 0.79 eV, but with an ε₂ of 18 that is too damped to count as a plasmon. The lowest zero that is sharp, or has little loss, is the plasmon at 9.39 eV.", "Up to 8 eV, the mean ε₂ of the transitions between bands has a local peak of 40 at 2.2 eV. For light polarised across c, the ε₂ of the transitions between bands is already over 1 at 0.3 eV, the lowest energy that is looked at, so no onset is given. A clear window, in which it stays under 1 just above the plasmon, is looked for only where the plasmon lies under 5 eV.", "At 633 nm, depending on the polarisation, it reflects 53% across c and 58% along c, a contrast of 5 points.", "Between 0.5 and 5 eV, a small sphere of it in water absorbs with its most prominent peak at 1.16 eV, where its cross-section for each volume is 4.6 μm² per μm³ and ε is 6.5 + 19i for the polarisation that absorbs most. By 5 eV that cross-section has risen further, to 71. The sphere's plasmon needs ε₁ near −3.5 and a small ε₂.", "From 0.37 eV to 0.78 eV, ε₁ is negative for one polarisation and positive for another. But to count as hyperbolic it has to be larger in size than ε₂ in both, and no such range is 0.05 eV wide. Within that stretch it comes nearest at 0.68 eV, where ε is −13 + 18i across c and 19 + 38i along c."]}, "run_times": {"this_property": ["r²SCAN single point with independent-particle optics (16 atoms, 256 k-points, 128-point k-mesh for the optics, 309 bands, k·p interpolation between the k-points): 12 min on 4 vCPUs (Intel Xeon)."]}}